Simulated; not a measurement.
{"formula": "Zr2FeNiSb2", "space_group": "R3m", "property": "orbital make-up of the electronic states", "method": {"name": "r²SCAN, with Löwdin's projections of the states", "program": "our DFT code", "known_error": "In our tests on 61 crystals, our DFT code and VASP agreed within 0.05 eV on a centre and 1 point on a share nine times in ten, but another choice of orbitals often changes a share by 10 to 60% of itself, and typically moves a centre by 0.1 eV, or by 0.3 for an early metal's d and 0.7 for a metal's p."}, "notes": ["Our DFT code projects the states on free atoms' orbitals, made orthogonal by Löwdin's method, and our own script averages over energy, so counts and shares are approximate.", "A shell's centre is the mean energy of the middle 80% of its filled states, over all its element's atoms, and its marks are the means around their 10% and 90% points. Its count includes its share of the bonds, so a formally empty shell has one too.", "Energies are from the valence-band top, and states are counted down to −12 eV, or −17 for Zr 4d, Sb 5s and Sb 5p. A shell may have gaps between its marks, so its centre is a mean and needn't be a level. Weight in a distant band can pull a mark far out, and the centre too.", "The shares of the highest filled and the lowest empty state are means over any states that are degenerate with them. Those within 0.3 eV can differ, since a flatter band nearby can outweigh that state.", "The rest of the states lies in shells that aren't named, such as most elements' outer s, or in no orbital, as between the atoms. Most metals' empty p shells aren't projected on, so their neighbours' counts and shares take in part of that weight.", "These states are calculated without spin–orbit coupling, which would split Sb 5p."], "caution": "The crystal's structure or ground state is in some doubt; see the notes after the results.", "structure": {"cell": {"a": 4.32, "c": 20.992}, "sites": [["Zr", "3a", 0, 0, 0], ["Zr", "3a", 0, 0, 0.4947], ["Fe", "3a", 0, 0, 0.1198], ["Ni", "3a", 0, 0, 0.6233], ["Sb", "3a", 0, 0, 0.2454], ["Sb", "3a", 0, 0, 0.7497]], "relaxed_in": "r²SCAN", "starting_structure": "a calculated one, made by putting other elements into a structure from the Materials Project or the Crystallography Open Database and relaxing it with the learned potential PET-OMat"}, "values": {"filled_shells": {"Zr 4d": {"electrons_per_atom": 3.2, "centre_eV": -2.15, "lower_mark_eV": -5.9, "upper_mark_eV": -0.5}, "Fe 3d": {"electrons_per_atom": 7.1, "centre_eV": -0.95, "lower_mark_eV": -2.8, "upper_mark_eV": -0.4}, "Ni 3d": {"electrons_per_atom": 8.9, "centre_eV": -2.26, "lower_mark_eV": -3.6, "upper_mark_eV": -1.5}, "Sb 5s": {"electrons_per_atom": 1.5, "centre_eV": -10.14, "lower_mark_eV": -10.8, "upper_mark_eV": -8.0}, "Sb 5p": {"electrons_per_atom": 3.7, "centre_eV": -3.59, "lower_mark_eV": -5.2, "upper_mark_eV": -1.3}}, "shares_within_0.3_eV_of_the_valence_band_top_percent": {"Fe 3d": 69, "Zr 4d": 15, "Sb 5p": 8, "Ni 3d": 2, "the rest": 6}, "shares_within_0.3_eV_of_the_conduction_band_bottom_percent": {"Zr 4d": 39, "Fe 3d": 30, "Ni 3d": 13, "Sb 5p": 10, "Sb 5s": 1, "the rest": 7}, "shares_of_the_highest_filled_state_percent": {"Fe 3d": 75, "Zr 4d": 9, "Sb 5p": 7, "Ni 3d": 3, "the rest": 7}, "shares_of_the_lowest_empty_state_percent": {"Fe 3d": 37, "Zr 4d": 30, "Ni 3d": 15, "Sb 5p": 9, "Sb 5s": 2, "the rest": 7}}, "ground_state": {"method": "r²SCAN", "program": "our DFT code", "energy_above_hull_meV_per_atom": 0, "magnetic_order": "none"}, "notes_on_the_results": {"notes": ["The remaining notes are on the crystal's structure and ground state.", "Without spin–orbit coupling, a narrow gap in r²SCAN of a compound of Sb, Te, Hg or Tl can be too wide as well as too narrow."]}, "run_times": {"this_property": ["Our DFT code, r²SCAN single point with density of states (6 atoms, 7×7×7 k-mesh, 15×15×15 k-mesh for the density of states): 19 s on 16 vCPUs (AMD EPYC)."]}}